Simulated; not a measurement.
{"subject": "A step of wet etching: the Si–Si bond of Si(SiH₃)F₂–SiH₃, attacked in water by water, helped by NH₃, with 3 further water molecules", "context": "The cluster is a free molecule that stands for one site of silicon, with no lattice to hold it. The etchant is met in ammonia and the SC-1 clean. Clusters and etchants are crossed systematically, so this needn't be a workable etch, and one step's rate isn't a film's etch rate.", "cluster_smiles": "F[Si:1](F)([SiH3])[SiH3:2]", "etchant_smiles": "[OH2:3].N", "numbered_atoms": "1 is the centre, 2 leaves it, and 3 or an atom like it attacks. Protons on N, O, S and halogens are free to move, so the names are of the starting forms.", "total_charge": 0, "method": {"search": "A learned potential (OrbMol-v2), with a correction for the solvent that we fitted to DFT, searched at random for the complexes, intermediates and saddles, with protons passing directly or by way of the other molecules. It kept only paths on which the named etchant breaks the named bond, though a water may bind the centre too, and which leave the cluster's other bonds whole. So an attack by another of the molecules, on another bond or on a capping group may be faster. Most of that search ran on a quicker network that we taught to copy the potential, which then refined the lowest. All structures are closed shells, so no path by way of radicals, or of the solid's own electrons and holes, was searched.", "structures_and_vibrations": "B3LYP-D4 in PySCF, in a C-PCM continuum of water with SMD's radii (but at least 2 Å for metals), then converged the lowest candidates, followed each saddle downhill to both its ends by relaxations in short steps, and gave the vibrations, by differences of its forces. Its basis is def2-SVP on H to F, and def2-TZVP on heavier atoms without the main groups' f functions, with diffuse functions on N, chalcogens and halogens. Every structure, vibration and energy here is from DFT or beyond. ", "energies": "Final energies are single points by PySCF, in the def2-TZVPD basis with density fitting, in SMD's continuum of water at 25 °C, with SMD18's radii for Br and I and at least 2 Å for each metal. Elements past Kr have def2's scalar-relativistic core potentials, and there is no other relativity, no spin–orbit coupling and no counterpoise correction. The second continuum is C-PCM, with 1.2 times the van der Waals radii (1.32 Å for H, and at least 2.4 Å for metals) and no surface tensions. The values in a vacuum are on the same structures. There most ions with two or more negative charges don't bind their last electrons, which only the basis holds in. CCSD(T) is a composite estimate of its basis limit in a vacuum, with ωB97M-V's solvation energy added: Hartree–Fock in quadruple zeta, MP2's correlation extrapolated from triple and quadruple zeta (both by PySCF), and Psi4's DLPNO-CCSD(T) less its local MP2 in triple zeta, with its normal cut-offs, but for a tight one on pairs and looser ones on triples. The bases are jun-cc-pV(n+d)Z for H, B to F and Al to Cl, cc-pwCVnZ for the d block, and aug-cc-pwCVnZ less its highest diffuse shell for the heavier p block, with core potentials from Cu on. The d block's outer cores and the heavier p block's d shells are correlated, and other cores are frozen. On 14 small reactions of ours, the local approximation was 0.014 eV (0.6% of their mean size) from canonical CCSD(T) on average, and at most 0.04 eV (3%), and bound every complex a little too weakly.", "charges_and_bond_orders": "Charges, Wiberg's bond orders (both in intrinsic atomic orbitals) and frontier levels are ωB97M-V's in SMD. Atoms are numbered by their lines in that point's own structure, and angles are in degrees.", "free_energies": "A free energy adds to each method's energy the zero-point and thermal terms of a rigid rotor and harmonic oscillator, with Grimme's free-rotor entropy for soft modes, at 1 mol/L. Each state is the lowest arrangement that was found for it, with no symmetry number or entropy of conformers, so values are for one bond. Changes of conformer and of hydrogen bonds, the moves of protons away from an intermediate's centre or within the reactants' and products' complexes, and a metal's uptake of water are all taken to be fast.", "barriers_and_rates": "The barrier is the largest rise in free energy along the path, from the separate reactants, their complex, or any intermediate that is reached before that rise's top. B3LYP-D4, with estimated thermal terms, judges which minima off the path are so reached. But where such a minimum seemed deep enough to raise the barrier, and its way in lay within about 30 kJ/mol of that top, ωB97M-V at 25 °C settles it for all methods. Every method's barrier is along the path that is lowest by ωB97M-V, which needn't be its own lowest. Rates are Eyring's, with no tunnelling or recrossing. The continuum is that of pure water at 25 °C at every temperature, which is a rough stand-in for a hot or concentrated bath, and its own entropy is counted in the energy. Bringing molecules together costs a gas's entropy here, so a barrier from the separate reactants probably grows too fast with temperature, by roughly 15 kJ/mol in 100 K, and these rates give no reliable activation energy."}, "known_errors": "These calculations missed their check against measurements, in every method. On 31 measured rates of molecules in water, ωB97M-V's barriers are 13 kJ/mol (17%) off on average, which is over a hundredfold in rate. It orders 49 of 53 clearly different pairs of molecules' rates rightly, but its differences are about as far off as the measured ones are large. Against 19 etch rates of Si, Ge and their compounds, each taken as one site's barrier, it's 27 kJ/mol (30%) off, and orders only 16 of 21 clear pairs rightly, so it doesn't predict selectivities. Its 22 activation energies are 30 kJ/mol (51%) too low on average. No molecule tested an oxidation, fluoride's attack on Si, or any bond of Si or Ge but Si–O, and nothing tested HfO₂, ZrO₂, a low-k film or any III–V compound but AlN. For Si–Si and Si–H bonds, ωB97M-V's barriers are 4 kJ/mol (5%) off on average against five etch rates of silicon, in baths with no oxidant. Water's own path also runs in such a bath, so a barrier above water's doesn't mean that this etchant slows the step. In our own tests, three new searches in place of the one, with an earlier and less thorough way of following them up, moved 102 barriers by 4 kJ/mol (6%) on average, 13 of them by over 10, and by at most 26. Converging and vibrating the structures again in a triple-zeta basis on every atom moved 21 smaller cases' barriers by 1.2 kJ/mol (1.4%) on average, and by at most 4. The forces leave out the grid's response. Adding it, on a finer grid, moved 34 structures' free energies by 0.3 kJ/mol on average (0.4% of a typical barrier), and by at most 3.", "separate_reactants": {"about": "The zero of every level is the cluster alone at 1 mol/L, and the etchant together with its waters at 1 mol/L, each in the continuum.", "cluster": {"centre": "Si2", "centre's_charge": 1.17, "centre's_neighbours": [{"atoms": "Si2–Si5", "group": "SiH₃, which leaves", "length_ang": 2.356, "bond_order": 0.94, "charge": 0.35}, {"atoms": "Si2–F1", "group": "F", "length_ang": 1.63, "bond_order": 0.62, "charge": -0.58, "hydrogen_bonds_accepted": 0, "angle_from_the_leaving_atom": 108}, {"atoms": "Si2–F3", "group": "F", "length_ang": 1.63, "bond_order": 0.62, "charge": -0.58, "hydrogen_bonds_accepted": 0, "angle_from_the_leaving_atom": 108}, {"atoms": "Si2–Si4", "group": "SiH₃", "length_ang": 2.356, "bond_order": 0.94, "charge": 0.35, "angle_from_the_leaving_atom": 120}], "highest_filled_eV": -9.652, "lowest_empty_eV": 0.825}, "etchant_with_its_waters": {"molecules": "NH₃ + 4 H₂O", "highest_filled_eV": -10.638, "imaginary_modes_counted_as_real_per_cm": ["34i"]}}, "mechanism": "associative: the centre takes a new group, and the bond breaks afterwards", "lowest_path_found": [{"point": "the reactants' complex", "molecules": "Si₃H₆F₂ + NH₃ + 4 H₂O", "free_energy_at_25_C_kJ_per_mol": {"ωB97M-V": 17.2, "PBE0-D3(BJ)": 20.2, "r²SCAN-D4": 16.9, "LC-ωPBE-D3(BJ)": 19.1, "CCSD(T)": 25.9, "ωB97M-V in C-PCM": 20.0}, "energy_without_thermal_terms_by_ωB97M-V_kJ_per_mol": -40.9, "centre": "Si2", "centre's_charge": 1.15, "centre's_neighbours": [{"atoms": "Si2–Si5", "group": "SiH₃, which leaves", "length_ang": 2.349, "bond_order": 0.94, "charge": 0.35}, {"atoms": "Si2–F1", "group": "F", "length_ang": 1.634, "bond_order": 0.61, "charge": -0.59, "hydrogen_bonds_accepted": 0, "angle_from_the_leaving_atom": 112}, {"atoms": "Si2–F3", "group": "F", "length_ang": 1.659, "bond_order": 0.57, "charge": -0.61, "hydrogen_bonds_accepted": 0, "angle_from_the_leaving_atom": 103}, {"atoms": "Si2–Si4", "group": "SiH₃", "length_ang": 2.348, "bond_order": 0.94, "charge": 0.35, "angle_from_the_leaving_atom": 123}]}, {"point": "saddle 1", "what": "Between the two ends of its descents, Si2–O8 forms, H23 moves from O8 to O10 and H26 moves from O10 to N7.", "unstable_mode_per_cm": "593i", "that_mode_mostly_changes": ["O10–H23", "O8–H23"], "free_energy_at_25_C_kJ_per_mol": {"ωB97M-V": 33.5, "PBE0-D3(BJ)": 29.1, "r²SCAN-D4": 22.1, "LC-ωPBE-D3(BJ)": 29.2, "CCSD(T)": 47.6, "ωB97M-V in C-PCM": 38.9}, "energy_without_thermal_terms_by_ωB97M-V_kJ_per_mol": -23.8, "centre": "Si2", "centre's_charge": 1.16, "centre's_neighbours": [{"atoms": "Si2–Si5", "group": "SiH₃, which leaves", "length_ang": 2.354, "bond_order": 0.93, "charge": 0.33}, {"atoms": "Si2–F1", "group": "F", "length_ang": 1.725, "bond_order": 0.48, "charge": -0.65, "hydrogen_bonds_accepted": 0, "angle_from_the_leaving_atom": 94}, {"atoms": "Si2–F3", "group": "F", "length_ang": 1.652, "bond_order": 0.58, "charge": -0.6, "hydrogen_bonds_accepted": 0, "angle_from_the_leaving_atom": 117}, {"atoms": "Si2–Si4", "group": "SiH₃", "length_ang": 2.354, "bond_order": 0.93, "charge": 0.31, "angle_from_the_leaving_atom": 125}, {"atoms": "Si2–O8", "group": "OH₂", "length_ang": 1.972, "bond_order": 0.37, "charge": -0.76, "hydrogen_bonds_accepted": 1, "angle_from_the_leaving_atom": 88}], "other_changing_bonds": [{"atoms": "O8–H23", "length_ang": 1.183, "bond_order": 0.45}, {"atoms": "O10–H23", "length_ang": 1.239, "bond_order": 0.4}, {"atoms": "O10–H26", "length_ang": 1.035, "bond_order": 0.65}]}, {"point": "intermediate 1", "what": "an adduct", "molecules": "Si₃H₇OF₂⁻ + NH₄⁺ + 3 H₂O", "free_energy_at_25_C_kJ_per_mol": {"ωB97M-V": -20.1, "PBE0-D3(BJ)": -17.0, "r²SCAN-D4": -20.8, "LC-ωPBE-D3(BJ)": -22.2, "CCSD(T)": -7.1, "ωB97M-V in C-PCM": -13.5}, "energy_without_thermal_terms_by_ωB97M-V_kJ_per_mol": -91.9, "centre": "Si2", "centre's_charge": 1.16, "centre's_neighbours": [{"atoms": "Si2–Si5", "group": "SiH₃, which leaves", "length_ang": 2.354, "bond_order": 0.92, "charge": 0.32}, {"atoms": "Si2–F1", "group": "F", "length_ang": 1.808, "bond_order": 0.4, "charge": -0.64, "hydrogen_bonds_accepted": 1, "angle_from_the_leaving_atom": 88}, {"atoms": "Si2–F3", "group": "F", "length_ang": 1.774, "bond_order": 0.42, "charge": -0.64, "hydrogen_bonds_accepted": 1, "angle_from_the_leaving_atom": 94}, {"atoms": "Si2–Si4", "group": "SiH₃", "length_ang": 2.361, "bond_order": 0.91, "charge": 0.29, "angle_from_the_leaving_atom": 121}, {"atoms": "Si2–O9", "group": "OH", "length_ang": 1.7, "bond_order": 0.68, "charge": -0.88, "hydrogen_bonds_accepted": 1, "angle_from_the_leaving_atom": 118}]}, {"point": "saddle 2", "what": "Between the two ends of its descents, Si2–Si5 breaks and H26 moves from O10 to Si5.", "unstable_mode_per_cm": "103i", "that_mode_mostly_changes": ["Si2–Si5", "Si5–H26"], "free_energy_at_25_C_kJ_per_mol": {"ωB97M-V": 25.4, "PBE0-D3(BJ)": 27.7, "r²SCAN-D4": 26.7, "LC-ωPBE-D3(BJ)": 39.6, "CCSD(T)": 39.0, "ωB97M-V in C-PCM": 29.8}, "energy_without_thermal_terms_by_ωB97M-V_kJ_per_mol": -37.7, "centre": "Si2", "centre's_charge": 1.57, "centre's_neighbours": [{"atoms": "Si2–Si5", "group": "SiH₃, which leaves", "length_ang": 3.377, "bond_order": 0.17, "charge": -0.26}, {"atoms": "Si2–F1", "group": "F", "length_ang": 1.633, "bond_order": 0.59, "charge": -0.6, "hydrogen_bonds_accepted": 0, "angle_from_the_leaving_atom": 173}, {"atoms": "Si2–F3", "group": "F", "length_ang": 1.62, "bond_order": 0.62, "charge": -0.58, "hydrogen_bonds_accepted": 0, "angle_from_the_leaving_atom": 85}, {"atoms": "Si2–Si4", "group": "SiH₃", "length_ang": 2.325, "bond_order": 0.93, "charge": 0.31, "angle_from_the_leaving_atom": 74}, {"atoms": "Si2–O10", "group": "OH", "length_ang": 1.65, "bond_order": 0.73, "charge": -0.88, "hydrogen_bonds_accepted": 1, "angle_from_the_leaving_atom": 75}], "other_changing_bonds": [{"atoms": "Si5–H26", "length_ang": 2.559, "bond_order": 0.06}], "other_imaginary_modes_counted_as_real_per_cm": ["35i"]}, {"point": "the products' complex", "molecules": "Si₂H₅O₂F₂⁻ + SiH₄ + NH₄⁺ + 2 H₂O", "free_energy_at_25_C_kJ_per_mol": {"ωB97M-V": -134.1, "PBE0-D3(BJ)": -108.4, "r²SCAN-D4": -128.7, "LC-ωPBE-D3(BJ)": -123.9, "CCSD(T)": -120.5, "ωB97M-V in C-PCM": -132.8}, "energy_without_thermal_terms_by_ωB97M-V_kJ_per_mol": -200.0, "centre": "Si2", "centre's_charge": 1.6, "centre's_neighbours": [{"atoms": "Si2–Si5", "group": "SiH₄, which leaves", "length_ang": 4.231, "bond_order": 0, "charge": 0.58}, {"atoms": "Si2–F1", "group": "F", "length_ang": 1.716, "bond_order": 0.47, "charge": -0.65, "hydrogen_bonds_accepted": 0}, {"atoms": "Si2–F3", "group": "F", "length_ang": 1.759, "bond_order": 0.45, "charge": -0.67, "hydrogen_bonds_accepted": 0}, {"atoms": "Si2–Si4", "group": "SiH₃", "length_ang": 2.35, "bond_order": 0.87, "charge": 0.25}, {"atoms": "Si2–O9", "group": "OH", "length_ang": 1.692, "bond_order": 0.67, "charge": -0.88, "hydrogen_bonds_accepted": 1}, {"atoms": "Si2–O10", "group": "OH", "length_ang": 1.691, "bond_order": 0.67, "charge": -0.88, "hydrogen_bonds_accepted": 1}]}], "barrier": {"at_25_C_kJ_per_mol": {"ωB97M-V": 45.5, "PBE0-D3(BJ)": 44.7, "r²SCAN-D4": 47.5, "LC-ωPBE-D3(BJ)": 61.7, "CCSD(T)": 47.6, "ωB97M-V in C-PCM": 43.3}, "range_over_the_methods_kJ_per_mol": 18.4, "that_range_as_percent_of_ωB97M-V's_barrier": 40, "by_ωB97M-V_it_runs": "from intermediate 1 to saddle 2", "its_parts_by_ωB97M-V_kJ_per_mol": {"energy_in_a_vacuum": 93.0, "the_continuum": -38.8, "zero_point_energy": -6.3, "thermal_enthalpy": 0.1, "minus_T_times_entropy": -2.4}, "the_same_rise_by_the_structures'_B3LYP-D4_kJ_per_mol": 57.0}, "rates": [{"celsius": 25, "barrier_by_ωB97M-V_kJ_per_mol": 45.5, "log10_of_the_rate_per_second_with_1_mol_per_L_of_etchant": {"ωB97M-V": 4.8, "PBE0-D3(BJ)": 5.0, "r²SCAN-D4": 4.5, "LC-ωPBE-D3(BJ)": 2.0, "CCSD(T)": 4.4, "ωB97M-V in C-PCM": 5.2}}, {"celsius": 80, "barrier_by_ωB97M-V_kJ_per_mol": 45.1, "log10_of_the_rate_per_second_with_1_mol_per_L_of_etchant": {"ωB97M-V": 6.2, "PBE0-D3(BJ)": 6.3, "r²SCAN-D4": 5.9, "LC-ωPBE-D3(BJ)": 3.8, "CCSD(T)": 4.1, "ωB97M-V in C-PCM": 5.4}}], "another_path": {"mechanism": "associative: the centre takes a new group, and the bond breaks afterwards", "points": ["the reactants' complex", "saddle 1", "intermediate 1", {"point": "saddle 3", "what": "Between the two ends of its descents, Si2–Si5 breaks.", "unstable_mode_per_cm": "101i", "that_mode_mostly_changes": ["Si2–Si5"], "free_energy_at_25_C_kJ_per_mol": {"ωB97M-V": 27.1, "PBE0-D3(BJ)": 32.7, "r²SCAN-D4": 29.3, "LC-ωPBE-D3(BJ)": 42.8, "CCSD(T)": 41.4, "ωB97M-V in C-PCM": 29.1}, "energy_without_thermal_terms_by_ωB97M-V_kJ_per_mol": -38.2, "centre": "Si2", "centre's_charge": 1.57, "centre's_neighbours": [{"atoms": "Si2–Si5", "group": "SiH₃, which leaves", "length_ang": 3.389, "bond_order": 0.16, "charge": -0.27}, {"atoms": "Si2–F1", "group": "F", "length_ang": 1.633, "bond_order": 0.59, "charge": -0.6, "hydrogen_bonds_accepted": 0, "angle_from_the_leaving_atom": 174}, {"atoms": "Si2–F3", "group": "F", "length_ang": 1.622, "bond_order": 0.61, "charge": -0.59, "hydrogen_bonds_accepted": 0, "angle_from_the_leaving_atom": 85}, {"atoms": "Si2–Si4", "group": "SiH₃", "length_ang": 2.327, "bond_order": 0.93, "charge": 0.33, "angle_from_the_leaving_atom": 74}, {"atoms": "Si2–O10", "group": "OH", "length_ang": 1.647, "bond_order": 0.73, "charge": -0.88, "hydrogen_bonds_accepted": 1, "angle_from_the_leaving_atom": 75}]}, {"point": "intermediate 2", "what": "an intermediate with the bond broken and a new group on the centre", "molecules": "Si₂H₄OF₂ + SiH₃⁻ + NH₄⁺ + 3 H₂O", "free_energy_at_25_C_kJ_per_mol": {"ωB97M-V": 10.8, "PBE0-D3(BJ)": 11.0, "r²SCAN-D4": 4.2, "LC-ωPBE-D3(BJ)": 22.7, "CCSD(T)": 22.9, "ωB97M-V in C-PCM": 15.4}, "energy_without_thermal_terms_by_ωB97M-V_kJ_per_mol": -41.7, "centre": "Si2", "centre's_charge": 1.63, "centre's_neighbours": [{"atoms": "Si2–Si5", "group": "SiH₃, which leaves", "length_ang": 4.023, "bond_order": 0, "charge": -0.18}, {"atoms": "Si2–F1", "group": "F", "length_ang": 1.617, "bond_order": 0.63, "charge": -0.58, "hydrogen_bonds_accepted": 0, "angle_from_the_leaving_atom": 149}, {"atoms": "Si2–F3", "group": "F", "length_ang": 1.621, "bond_order": 0.62, "charge": -0.59, "hydrogen_bonds_accepted": 0, "angle_from_the_leaving_atom": 103}, {"atoms": "Si2–Si4", "group": "SiH₃", "length_ang": 2.336, "bond_order": 0.92, "charge": 0.3, "angle_from_the_leaving_atom": 75}, {"atoms": "Si2–O10", "group": "OH", "length_ang": 1.615, "bond_order": 0.81, "charge": -0.94, "hydrogen_bonds_accepted": 1, "angle_from_the_leaving_atom": 47}]}, {"point": "saddle 4", "what": "Between the two ends of its descents, H18 moves from O6 to Si5 and H26 moves from O10 to O6.", "unstable_mode_per_cm": "1224i", "that_mode_mostly_changes": ["O6–H18", "Si5–H18"], "free_energy_at_25_C_kJ_per_mol": {"ωB97M-V": 28.4, "PBE0-D3(BJ)": 26.9, "r²SCAN-D4": 9.5, "LC-ωPBE-D3(BJ)": 39.1, "CCSD(T)": 44.0, "ωB97M-V in C-PCM": 28.5}, "energy_without_thermal_terms_by_ωB97M-V_kJ_per_mol": -23.5, "centre": "Si2", "centre's_charge": 1.62, "centre's_neighbours": [{"atoms": "Si2–Si5", "group": "SiH₃, which leaves", "length_ang": 5.863, "bond_order": 0, "charge": -0.01}, {"atoms": "Si2–F1", "group": "F", "length_ang": 1.622, "bond_order": 0.61, "charge": -0.59, "hydrogen_bonds_accepted": 0, "angle_from_the_leaving_atom": 88}, {"atoms": "Si2–F3", "group": "F", "length_ang": 1.621, "bond_order": 0.62, "charge": -0.59, "hydrogen_bonds_accepted": 0, "angle_from_the_leaving_atom": 132}, {"atoms": "Si2–Si4", "group": "SiH₃", "length_ang": 2.338, "bond_order": 0.92, "charge": 0.33, "angle_from_the_leaving_atom": 111}, {"atoms": "Si2–O10", "group": "OH", "length_ang": 1.61, "bond_order": 0.84, "charge": -0.93, "hydrogen_bonds_accepted": 1, "angle_from_the_leaving_atom": 30}], "other_changing_bonds": [{"atoms": "Si5–H18", "length_ang": 1.846, "bond_order": 0.55}, {"atoms": "O6–H18", "length_ang": 1.236, "bond_order": 0.4}, {"atoms": "O6–H26", "length_ang": 1.452, "bond_order": 0.24}, {"atoms": "O10–H26", "length_ang": 1.054, "bond_order": 0.59}]}, "the products' complex"], "barrier_at_25_C_kJ_per_mol": {"ωB97M-V": 48.5, "PBE0-D3(BJ)": 49.7, "r²SCAN-D4": 50.1, "LC-ωPBE-D3(BJ)": 65.0, "CCSD(T)": 51.1, "ωB97M-V in C-PCM": 42.7}}, "net_reaction": {"about": "That bond's reaction with the neutral reagent, between separate molecules in the continuum with no explicit water, each at 1 mol/L but for water, which is pure. Against eight measured equilibria, ωB97M-V's net reactions are 28 kJ/mol (109%) too favourable for the four in which HF replaces a borate's OH, and 6 (47%) off on average for the rest.", "smiles": "F[Si](F)([SiH3])[SiH3] + O >> O[Si](F)(F)[SiH3] + [SiH4]", "free_energy_at_25_C_kJ_per_mol": {"ωB97M-V": -133.8, "PBE0-D3(BJ)": -112.8, "r²SCAN-D4": -127.5, "LC-ωPBE-D3(BJ)": -120.1, "CCSD(T)": -129.5, "ωB97M-V in C-PCM": -138.4}, "energy_without_thermal_terms_by_ωB97M-V_kJ_per_mol": -118.2}, "starts_in_the_search": 9040, "series": ["Si–SiH₃, with F or SiH₃ on the centre, in which what changes is the number of SiH₃ groups on the centre", "Si(SiH₃)–SiH₃, with H or F on the centre, in which what changes is the number of F groups on the centre", "Si(SiH₃)–SiH₃, with OH or F on the centre, in which what changes is the number of F groups on the centre", "MF₂ with two M′H₃ groups, one of which leaves, in which what changes is the elements M and M′", "Si(SiH₃)F₂–SiH₃ with each etchant"], "structures_ang": {"the separate cluster": ["F 0.910 0.989 1.767", "Si 0.670 0.075 0.439", "F 2.112 -0.649 0.212", "Si 0.292 1.518 -1.384", "Si -0.909 -1.588 0.980", "H 1.452 2.432 -1.536", "H -0.944 2.298 -1.127", "H 0.124 0.700 -2.611", "H -2.196 -0.929 1.316", "H -0.420 -2.374 2.141", "H -1.090 -2.474 -0.197"], "the reactants' complex": ["F 1.873 1.251 -0.391", "Si 0.722 1.219 -1.550", "F 1.473 2.206 -2.652", "Si -1.197 2.434 -0.955", "Si 0.622 -0.849 -2.661", "O 2.483 -0.257 2.897", "N -2.758 -1.277 -0.131", "O 1.661 -2.058 0.998", "O -0.269 -0.275 0.205", "O 0.034 0.961 2.643", "H -1.187 2.746 0.497", "H -1.271 3.712 -1.714", "H -2.403 1.629 -1.273", "H -0.764 -1.377 -2.616", "H 1.028 -0.697 -4.084", "H 1.536 -1.822 -2.010", "H 2.282 -0.967 2.237", "H 2.625 -0.722 3.736", "H -2.812 -2.288 0.015", "H -3.447 -0.853 0.495", "H -3.081 -1.100 -1.085", "H 2.268 -2.190 0.254", "H 0.940 -1.482 0.637", "H -0.247 0.194 1.076", "H -1.208 -0.651 0.098", "H 0.938 0.600 2.822", "H 0.161 1.913 2.511"], "saddle 1": ["F -1.025 1.691 2.554", "Si -0.215 1.262 1.093", "F -1.387 0.152 0.741", "Si 1.658 0.499 2.298", "Si -0.444 3.413 0.162", "O -1.338 0.708 -2.742", "N 0.282 -2.929 1.369", "O 0.525 0.667 -0.635", "O -1.341 -2.041 -2.631", "O 0.763 -1.722 -0.947", "H 2.716 -0.126 1.459", "H 2.273 1.645 3.025", "H 1.233 -0.495 3.323", "H 0.707 3.756 -0.719", "H -1.675 3.459 -0.677", "H -0.563 4.473 1.199", "H -2.148 1.124 -2.411", "H -0.691 0.796 -2.007", "H 1.104 -2.965 1.976", "H -0.031 -3.894 1.241", "H -0.452 -2.448 1.896", "H 1.356 1.096 -0.898", "H 0.666 -0.499 -0.777", "H -1.435 -1.066 -2.767", "H -1.130 -2.402 -3.506", "H 0.571 -2.201 -0.050", "H 0.022 -1.957 -1.567"], "intermediate 1": ["F -0.261 2.294 -0.345", "Si 0.769 0.889 -0.829", "F 1.777 -0.512 -1.241", "Si -1.108 -0.293 -1.635", "Si 1.975 2.354 -2.222", "O -2.237 1.787 1.460", "N 0.381 -1.691 1.947", "O -2.337 -0.918 1.989", "O 1.273 0.721 0.786", "O 1.472 -3.076 -0.324", "H -0.948 -0.526 -3.101", "H -1.225 -1.640 -1.008", "H -2.413 0.399 -1.446", "H 1.083 2.922 -3.275", "H 2.501 3.512 -1.442", "H 3.133 1.731 -2.922", "H 0.939 1.429 1.358", "H -2.035 2.289 2.264", "H 0.830 -0.789 1.678", "H 0.711 -1.999 2.867", "H 0.643 -2.387 1.221", "H -2.896 -1.307 1.299", "H -2.307 0.049 1.779", "H -0.653 -1.536 1.967", "H -1.527 2.028 0.825", "H 1.604 -2.195 -0.737", "H 0.854 -3.535 -0.913"], "saddle 2": ["F 1.181 0.874 -3.218", "Si 1.267 1.429 -1.685", "F 2.120 2.788 -1.909", "Si -0.915 1.834 -0.992", "Si 1.452 2.207 1.595", "O -2.820 -1.492 0.709", "N -0.241 -1.268 1.835", "O -1.519 -1.815 -1.683", "O 0.985 -2.183 -0.572", "O 2.216 0.253 -1.023", "H -1.013 3.240 -0.532", "H -1.273 0.911 0.105", "H -1.875 1.641 -2.117", "H 0.568 1.476 2.609", "H 0.879 3.599 1.803", "H 2.681 2.351 2.483", "H -2.446 -1.606 -0.202", "H -3.300 -0.651 0.679", "H 0.323 -1.653 1.047", "H -0.104 -1.838 2.676", "H 0.050 -0.299 2.031", "H -1.776 -2.581 -2.217", "H -0.608 -2.016 -1.363", "H 1.525 -2.978 -0.695", "H 1.550 -1.421 -0.833", "H 2.343 0.485 -0.075", "H -1.248 -1.289 1.544"], "the products' complex": ["F -0.291 -0.174 -0.445", "Si 0.639 -1.498 0.125", "F 1.625 -2.829 0.718", "Si -0.868 -3.099 -0.704", "Si -3.183 0.221 0.705", "O 0.440 3.130 -0.148", "N 1.578 1.487 -2.106", "O 0.624 1.782 2.218", "O 0.504 -0.886 1.697", "O 1.932 -0.942 -0.812", "H -0.164 -4.107 -1.551", "H -1.983 -2.554 -1.528", "H -1.495 -3.865 0.413", "H -2.751 -1.144 1.081", "H -3.198 0.371 -0.769", "H -4.566 0.433 1.212", "H 0.527 2.668 0.726", "H 0.859 3.994 -0.023", "H 1.181 2.144 -1.389", "H 1.774 0.560 -1.656", "H 0.897 1.358 -2.862", "H -2.296 1.234 1.322", "H 0.588 0.809 2.035", "H 1.482 1.925 2.645", "H 0.969 -1.419 2.358", "H 2.736 -1.478 -0.759", "H 2.440 1.878 -2.501"], "saddle 3": ["F 0.722 0.070 -3.206", "Si 0.638 1.043 -1.897", "F 1.517 2.302 -2.419", "Si -1.596 1.634 -1.621", "Si 0.496 2.756 1.024", "O 1.207 -2.455 2.156", "N -0.935 -0.660 1.723", "O -1.341 -1.543 -0.937", "O 1.223 -2.572 -0.600", "O 1.519 0.142 -0.836", "H -1.689 3.103 -1.824", "H -2.103 1.295 -0.274", "H -2.449 0.975 -2.649", "H -0.335 2.241 2.202", "H -0.315 4.013 0.757", "H 1.614 3.394 1.838", "H -0.126 -1.259 2.010", "H 1.335 -2.602 1.188", "H -1.206 -0.928 0.749", "H -1.724 -0.809 2.360", "H -0.662 0.334 1.752", "H -0.541 -2.112 -0.949", "H -2.087 -2.137 -1.110", "H 1.784 -3.114 -1.175", "H 1.487 -1.637 -0.762", "H 1.524 0.598 0.034", "H 2.043 -2.073 2.465"], "intermediate 2": ["F 0.805 0.388 -3.274", "Si 1.004 1.368 -2.003", "F 1.698 2.671 -2.672", "Si -1.037 1.977 -1.044", "Si 1.805 1.796 1.916", "O -2.855 -1.509 0.505", "N -0.381 -1.310 1.849", "O -1.306 -1.811 -1.727", "O 1.161 -1.933 -0.450", "O 2.036 0.639 -0.998", "H -0.867 3.297 -0.388", "H -1.410 0.963 -0.033", "H -2.091 2.070 -2.086", "H 0.614 1.289 2.725", "H 1.576 3.284 2.114", "H 2.884 1.582 2.963", "H -2.387 -1.620 -0.361", "H -3.314 -0.658 0.433", "H 0.271 -1.607 1.091", "H -0.307 -1.948 2.648", "H -0.131 -0.358 2.155", "H -1.457 -2.596 -2.275", "H -0.406 -1.932 -1.344", "H 1.806 -2.647 -0.561", "H 1.630 -1.095 -0.668", "H 2.015 1.026 0.021", "H -1.357 -1.325 1.467"], "saddle 4": ["F 1.098 2.060 1.359", "Si 1.406 0.601 1.996", "F 1.433 0.943 3.580", "Si 3.503 -0.177 1.316", "Si -2.812 -1.552 -1.461", "O -0.002 -1.845 -0.239", "N -0.695 1.965 -1.189", "O -2.195 1.027 1.024", "O 1.459 0.183 -1.160", "O 0.133 -0.361 1.773", "H 3.356 -1.492 0.649", "H 4.139 0.803 0.404", "H 4.360 -0.342 2.520", "H -3.802 -0.875 -0.528", "H -2.911 -0.639 -2.664", "H -3.636 -2.733 -1.923", "H 0.224 -2.781 -0.120", "H -1.131 -1.798 -0.741", "H 0.136 1.327 -1.258", "H -0.378 2.928 -1.038", "H -1.298 1.664 -0.386", "H -2.827 0.376 0.673", "H -1.463 0.488 1.396", "H 2.041 0.032 -1.918", "H 1.014 -0.685 -0.972", "H 0.082 -1.037 0.965", "H -1.236 1.925 -2.058"]}, "run_times": ["search by a learned potential (OrbMol-v2) plus a model of solvation (27 atoms): 767 s on 32 vCPUs (AMD EPYC).", "convergence of saddles, with the descents to their ends, by B3LYP-D4 in C-PCM water, in PySCF, 4 runs (27 atoms): 589 to 824 s each on 8 vCPUs (AMD EPYC).", "relaxation of the lowest candidates by B3LYP-D4 in C-PCM water, in PySCF, 5 runs (27 atoms): 41 to 478 s each on 8 vCPUs (AMD EPYC, Intel Xeon).", "vibrations by B3LYP-D4 in C-PCM water, in PySCF, 8 runs (27 atoms): 656 to 1,130 s each on 16 vCPUs (AMD EPYC, Intel Xeon).", "search by a learned potential (OrbMol-v2) plus a model of solvation, 2 runs (11 to 16 atoms): 17 to 433 s each on 16 vCPUs (AMD EPYC).", "relaxation of the lowest candidates by B3LYP-D4 in C-PCM water, in PySCF, 5 runs (3 to 16 atoms): 15 to 155 s each on 4 vCPUs (AMD EPYC).", "vibrations by B3LYP-D4 in C-PCM water, in PySCF, 5 runs (3 to 16 atoms): 7 to 267 s each on 4 vCPUs (AMD EPYC).", "search by a learned potential (OrbMol-v2) plus a model of solvation, 3 runs (3 to 9 atoms): 10 to 184 s each on 4 vCPUs (AMD EPYC).", "def2-TZVPD single points in PySCF, in four functionals in SMD water, and in ωB97M-V also in C-PCM and a vacuum, 13 runs (3 to 27 atoms): 18 to 1,224 s each on 4 vCPUs (AMD EPYC, Intel Xeon)."]}